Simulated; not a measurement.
{"formula": "Cu(IO3)2", "space_group": "P2_1/m", "property": "infrared spectrum", "method": {"name": "r²SCAN+rVV10, from the harmonic vibrations at Γ and the Born charges, with those charges from Berry phases, and with the electronic permittivity in HSE06", "program": "dft", "known_error": "In our tests of r²SCAN on 200 measured infrared and Raman lines of 41 crystals, half of the frequencies were within 1.6% and nine in ten within 7%, soft ones worst, but no intensity was compared with a measurement; none of those tests was on a magnet."}, "notes": ["In our tests HSE06's electronic permittivity was 5% below the measured one in MnO, and 7 to 25% below PBEsol+U's in four oxides.", "By symmetry, the optical modes are 14Ag + 10Bg, seen in Raman spectra alone; and 12Au + 15Bu, seen in infrared spectra alone.", "Only a few kinds of bond are examined in naming a mode's motion, so it may also stretch others.", "The lines are at their harmonic, transverse frequencies. Stability away from Γ wasn't calculated. Intensities are areas, averaged over directions and for a mole of the formula as it's written. A relative one has the largest as 100, and is null where symmetry forbids the line. Brackets give the direction of the field that is absorbed. Only the main shares of the kinetic energy are given.", "The values leave out spin–orbit coupling.", "The remaining notes are on the crystal's structure and ground state.", "Without a U, the gap in r²SCAN+rVV10 of a compound with moments on an open d shell can be several times too narrow.", "r²SCAN+rVV10 can choose the wrong magnetic order, or give one to a crystal that really has none."], "caution": "The crystal's structure or ground state is in some doubt; see the notes after the results.", "values": {"infrared_active_lines": 27, "strongest_line_cm-1": 658, "its_intensity_km_per_mol": 1992, "total_intensity_km_per_mol": 6352, "highest_polar_longitudinal_frequency_cm-1": 847, "lines": [{"frequency_cm-1": 66, "symmetry": "Bg", "relative_intensity": null, "raman_active": true, "kinetic_energy": "I 66%, O 34%"}, {"frequency_cm-1": 79, "symmetry": "Au (∥ b)", "relative_intensity": 2, "raman_active": false, "kinetic_energy": "Cu 52%, O 41%"}, {"frequency_cm-1": 89, "symmetry": "Ag", "relative_intensity": null, "raman_active": true, "kinetic_energy": "I 72%, O 28%"}, {"frequency_cm-1": 96, "symmetry": "Bg", "relative_intensity": null, "raman_active": true, "kinetic_energy": "O 77%, I 23%"}, {"frequency_cm-1": 106, "symmetry": "Au (∥ b)", "relative_intensity": 1, "raman_active": false, "kinetic_energy": "O 53%, Cu 40%"}, {"frequency_cm-1": 113, "symmetry": "Bu (⊥ b)", "relative_intensity": 2, "raman_active": false, "kinetic_energy": "I 55%, Cu 26%, O 19%"}, {"frequency_cm-1": 114, "symmetry": "Ag", "relative_intensity": null, "raman_active": true, "kinetic_energy": "I 84%, O 16%"}, {"frequency_cm-1": 117, "symmetry": "Au (∥ b)", "relative_intensity": 0, "raman_active": false, "kinetic_energy": "I 54%, O 23%, Cu 22%"}, {"frequency_cm-1": 122, "symmetry": "Bu (⊥ b)", "relative_intensity": 0, "raman_active": false, "kinetic_energy": "I 64%, Cu 24%"}, {"frequency_cm-1": 128, "symmetry": "Ag", "relative_intensity": null, "raman_active": true, "kinetic_energy": "O 75%, I 25%"}, {"frequency_cm-1": 139, "symmetry": "Ag", "relative_intensity": null, "raman_active": true, "kinetic_energy": "I 79%, O 21%"}, {"frequency_cm-1": 158, "symmetry": "Bu (⊥ b)", "relative_intensity": 2, "raman_active": false, "kinetic_energy": "Cu 53%, I 35%"}, {"frequency_cm-1": 162, "symmetry": "Bg", "relative_intensity": null, "raman_active": true, "kinetic_energy": "O 55%, I 45%"}, {"frequency_cm-1": 168, "symmetry": "Bu (⊥ b)", "relative_intensity": 10, "raman_active": false, "kinetic_energy": "O 91%"}, {"frequency_cm-1": 174, "symmetry": "Au (∥ b)", "relative_intensity": 0, "raman_active": false, "kinetic_energy": "Cu 55%, O 34%"}, {"frequency_cm-1": 183, "symmetry": "Ag", "relative_intensity": null, "raman_active": true, "kinetic_energy": "I 72%, O 28%"}, {"frequency_cm-1": 189, "symmetry": "Au (∥ b)", "relative_intensity": 3, "raman_active": false, "kinetic_energy": "O 54%, Cu 42%"}, {"frequency_cm-1": 195, "symmetry": "Au (∥ b)", "relative_intensity": 8, "raman_active": false, "kinetic_energy": "O 85%"}, {"frequency_cm-1": 205, "symmetry": "Bg", "relative_intensity": null, "raman_active": true, "kinetic_energy": "O 86%"}, {"frequency_cm-1": 238, "symmetry": "Bu (⊥ b)", "relative_intensity": 4, "raman_active": false, "kinetic_energy": "Cu 40%, O 33%, I 27%"}, {"frequency_cm-1": 242, "symmetry": "Au (∥ b)", "relative_intensity": 2, "raman_active": false, "kinetic_energy": "O 73%, Cu 21%"}, {"frequency_cm-1": 258, "symmetry": "Bu (⊥ b)", "relative_intensity": 13, "raman_active": false, "kinetic_energy": "O 62%, Cu 33%"}, {"frequency_cm-1": 262, "symmetry": "Bg", "relative_intensity": null, "raman_active": true, "kinetic_energy": "O 89%"}, {"frequency_cm-1": 275, "symmetry": "Bu (⊥ b)", "relative_intensity": 3, "raman_active": false, "kinetic_energy": "O 55%, Cu 30%"}, {"frequency_cm-1": 279, "symmetry": "Ag", "relative_intensity": null, "raman_active": true, "kinetic_energy": "O 90%"}, {"frequency_cm-1": 308, "symmetry": "Bg", "relative_intensity": null, "raman_active": true, "kinetic_energy": "O 83%, I 17%"}, {"frequency_cm-1": 315, "symmetry": "Au (∥ b)", "relative_intensity": 4, "raman_active": false, "kinetic_energy": "O 80%"}, {"frequency_cm-1": 318, "symmetry": "Bu (⊥ b)", "relative_intensity": 3, "raman_active": false, "kinetic_energy": "O 53%, Cu 24%, I 23%"}, {"frequency_cm-1": 319, "symmetry": "Ag", "relative_intensity": null, "raman_active": true, "kinetic_energy": "O 92%"}, {"frequency_cm-1": 337, "symmetry": "Ag", "relative_intensity": null, "raman_active": true, "kinetic_energy": "O 97%"}, {"frequency_cm-1": 349, "symmetry": "Bu (⊥ b)", "relative_intensity": 2, "raman_active": false, "kinetic_energy": "O 88%"}, {"frequency_cm-1": 356, "symmetry": "Bg", "relative_intensity": null, "raman_active": true, "kinetic_energy": "O 100%"}, {"frequency_cm-1": 395, "symmetry": "Ag", "relative_intensity": null, "raman_active": true, "kinetic_energy": "O 92%"}, {"frequency_cm-1": 401, "symmetry": "Au (∥ b)", "relative_intensity": 11, "raman_active": false, "kinetic_energy": "O 65%, Cu 30%"}, {"frequency_cm-1": 425, "symmetry": "Bu (⊥ b)", "relative_intensity": 10, "raman_active": false, "kinetic_energy": "O 78%"}, {"frequency_cm-1": 431, "symmetry": "Ag", "relative_intensity": null, "raman_active": true, "kinetic_energy": "O 96%"}, {"frequency_cm-1": 434, "symmetry": "Bg", "relative_intensity": null, "raman_active": true, "kinetic_energy": "O 97%"}, {"frequency_cm-1": 466, "symmetry": "Bu (⊥ b)", "relative_intensity": 9, "raman_active": false, "kinetic_energy": "O 85%"}, {"frequency_cm-1": 496, "symmetry": "Au (∥ b)", "relative_intensity": 18, "raman_active": false, "kinetic_energy": "O 88%"}, {"frequency_cm-1": 622, "symmetry": "Bu (⊥ b)", "relative_intensity": 28, "raman_active": false, "kinetic_energy": "O 93%", "motion": "stretches I–O"}, {"frequency_cm-1": 638, "symmetry": "Ag", "relative_intensity": null, "raman_active": true, "kinetic_energy": "O 91%", "motion": "stretches I–O"}, {"frequency_cm-1": 658, "symmetry": "Au (∥ b)", "relative_intensity": 100, "raman_active": false, "kinetic_energy": "O 92%", "motion": "stretches I–O"}, {"frequency_cm-1": 673, "symmetry": "Bg", "relative_intensity": null, "raman_active": true, "kinetic_energy": "O 93%", "motion": "stretches I–O"}, {"frequency_cm-1": 677, "symmetry": "Ag", "relative_intensity": null, "raman_active": true, "kinetic_energy": "O 92%", "motion": "stretches I–O"}, {"frequency_cm-1": 694, "symmetry": "Bu (⊥ b)", "relative_intensity": 62, "raman_active": false, "kinetic_energy": "O 92%", "motion": "stretches I–O"}, {"frequency_cm-1": 724, "symmetry": "Au (∥ b)", "relative_intensity": 8, "raman_active": false, "kinetic_energy": "O 88%", "motion": "stretches I–O"}, {"frequency_cm-1": 743, "symmetry": "Bg", "relative_intensity": null, "raman_active": true, "kinetic_energy": "O 86%", "motion": "stretches I–O"}, {"frequency_cm-1": 770, "symmetry": "Ag", "relative_intensity": null, "raman_active": true, "kinetic_energy": "O 91%", "motion": "stretches I–O"}, {"frequency_cm-1": 785, "symmetry": "Bu (⊥ b)", "relative_intensity": 3, "raman_active": false, "kinetic_energy": "O 92%", "motion": "stretches I–O"}, {"frequency_cm-1": 813, "symmetry": "Bu (⊥ b)", "relative_intensity": 13, "raman_active": false, "kinetic_energy": "O 90%", "motion": "stretches I–O"}, {"frequency_cm-1": 818, "symmetry": "Ag", "relative_intensity": null, "raman_active": true, "kinetic_energy": "O 90%", "motion": "stretches I–O"}]}, "structure": {"cell": {"a": 4.943, "b": 6.276, "c": 8.157, "beta": 91.91}, "sites": [["Cu", "2a", 0, 0, 0], ["I", "2e", 0.0271, 0.25, 0.6563], ["I", "2e", 0.4645, 0.25, 0.2639], ["O", "2e", 0.1378, 0.25, 0.8804], ["O", "2e", 0.6995, 0.25, 0.1023], ["O", "4f", 0.2393, 0.0309, 0.1913], ["O", "4f", 0.2478, 0.0349, 0.5956]], "relaxed_in": "r²SCAN+rVV10", "starting_structure": "a calculated one from the Materials Project"}, "ground_state": {"method": "r²SCAN+rVV10", "program": "dft", "energy_above_hull_meV_per_atom": 0, "magnetic_order": "ferromagnetic", "kind_of_order_is_decided_in_this_method": false}, "notes_on_the_results": {"notes": ["The Born charges, as means over directions and each element's atoms, are 2.03 for Cu, 4.50 for I and −1.84 for O. A line's dipole needn't follow from the mean Born charges, since their principal values run from 2.42 to 5.79 for I and from −3.81 to −0.70 for O.", "The remaining notes are on the crystal's structure and ground state.", "The magnetic order is undecided, since the lowest states are too close to rank with confidence.", "The gap depends on the order: in r²SCAN+rVV10 and on the same k-points, another state, with opposed spins and no net moment, has a gap that is 0.11 eV wider."]}, "run_times": {"this_property": ["r²SCAN+rVV10 finite-difference Γ-point phonons with their ground state (18 atoms, 90 k-points, spin-polarised): 14 min on 16 vCPUs (Intel Xeon).", "r²SCAN+rVV10 single point with Berry-phase polarisation, 32 runs (18 atoms, 240 k-points, spin-polarised): 38 s to 2.2 min each on 16 vCPUs (Intel Xeon), summing to 46 min.", "HSE06 single point (18 atoms, 36 k-points, spin-polarised): 73 s on 16 vCPUs (Intel Xeon).", "HSE06 DFPT permittivity and Born charges with their ground state (18 atoms, 36 k-points, further k-points of its own for the field's response, spin-polarised): 9.6 min on 32 vCPUs (Intel Xeon).", "Together these used 22 vCPU-hours."]}}